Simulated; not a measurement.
{"formula": "Sc3Mg12Zr", "space_group": "P4/mmm", "property": "relaxed structure and formation energy", "method": {"name": "r²SCAN", "program": "dft", "known_error": "On alloys and other crystals with few anions or none in our tests, it missed measured formation enthalpies by 0.05 eV per atom and volumes by 1.5% on average. Its competing phases and elements may have used any of our builds. Put on one zero, their energies agreed within 0.13 meV per atom in nine of ten, but about one magnetic run in fifty ended in another state."}, "notes": ["A learned potential took the relaxation's first steps, and DFT finished it. No distortion of lower symmetry was looked for, except any that an order of spins or orbitals brings, so the crystal may be unstable against one.", "The hull is built from a list of measured and predicted phases of these elements, in the same method. Most of those were relaxed by a learned potential and then loosely by DFT, which in a few left the potential's cell as it was.", "In our tests the cohesive energies of 22 transition metals missed by 0.4 eV per atom on average, and a compound carries its elements' errors in proportion.", "The states at the Fermi level are averaged over about 0.1 eV.", "A label such as Sc1 counts that element's sites, in the structure's order.", "The formation energy is relative to hcp Sc (ferromagnetic in r²SCAN, unlike the real metal; the moments lower that metal by about 40 meV per Sc atom), hcp Mg and ω-Zr (lower in r²SCAN than its usual form).", "Our list of phases has no other structure of this formula, so none was compared."], "caution": "Some of these results are doubtful; see the notes after them.", "structure": {"cell": {"a": 4.816, "c": 15.579}, "sites": [["Sc", "1a", 0, 0, 0], ["Sc", "2g", 0, 0, 0.2536], ["Mg", "1c", 0.5, 0.5, 0], ["Mg", "1d", 0.5, 0.5, 0.5], ["Mg", "2h", 0.5, 0.5, 0.2499], ["Mg", "4i", 0, 0.5, 0.126], ["Mg", "4i", 0, 0.5, 0.3772], ["Zr", "1b", 0, 0, 0.5]], "relaxed_in": "r²SCAN", "before_relaxation": {"source": "a calculated one from the Alexandria database", "space_group": "P4/mmm", "cell": {"a": 4.467, "c": 18.222}, "sites": [["Sc", "1a", 0, 0, 0], ["Sc", "2g", 0, 0, 0.2531], ["Mg", "1c", 0.5, 0.5, 0], ["Mg", "1d", 0.5, 0.5, 0.5], ["Mg", "2h", 0.5, 0.5, 0.2516], ["Mg", "4i", 0, 0.5, 0.1267], ["Mg", "4i", 0, 0.5, 0.3782], ["Zr", "1b", 0, 0, 0.5]]}}, "values": {"formation_energy_eV_per_atom": -0.015, "energy_above_hull_meV_per_atom": 16, "cohesive_energy_eV_per_atom": 2.41, "band_gap_eV": 0.0, "states_at_fermi_level_per_eV_per_atom": 0.63, "unenhanced_sommerfeld_coefficient_mJ_per_K2_per_mol_of_atoms": 1.48, "density_g_per_cm3": 2.38, "volume_Å3_per_atom": 22.58, "magnetic_order": "none", "dimensions_of_bonding": 3, "is_polar": false, "nearest_neighbours_Å": {"Mg–Mg": 3.08, "Mg–Zr": 3.08, "Sc–Mg": 3.08}, "neighbours": {"Sc1 and Sc2": "12 Mg at 3.08 to 3.41 Å", "Mg1 and Mg3": "8 Mg at 3.09 to 3.12 Å and 4 Sc at 3.41 Å", "Mg2": "8 Mg at 3.08 Å and 4 Zr at 3.41 Å", "Mg4": "8 Mg (2 at 3.09, 2 at 3.11 and 4 at 3.41 Å) and 4 Sc (2 at 3.11 and 2 at 3.12 Å)", "Mg5": "8 Mg (2 at 3.08, 2 at 3.12 and 4 at 3.41 Å), 2 Zr at 3.08 Å and 2 Sc at 3.08 Å", "Zr": "12 Mg (8 at 3.08 and 4 at 3.41 Å)"}, "shortest_distances_of_other_pairs_Å": {"Sc–Zr": 3.84, "Sc–Sc": 3.95}, "lowest_mixture_of_other_formulas": [{"formula": "ScMg7", "space_group": "I4/mmm", "share_of_atoms": 0.5, "formation_energy_eV_per_atom": -0.017, "structure_is_from": "Alexandria"}, {"formula": "ScMg3", "space_group": "P6_3/mmc", "share_of_atoms": 0.25, "formation_energy_eV_per_atom": -0.033, "structure_is_from": "the Materials Project"}, {"formula": "ScMg2Zr", "space_group": "P4mm", "share_of_atoms": 0.25, "formation_energy_eV_per_atom": -0.057, "structure_is_from": "Alexandria"}], "energy_above_that_mixture_meV_per_atom": 16}, "notes_on_the_results": {"notes": ["The crystal's relaxation moved far from the starting structure.", "No moments survive from a start with parallel spins."]}, "run_times": {"relaxation_and_ground_state": ["The learned potential PET-MAD, first guess at the structure, which DFT may not use (16 atoms): 9 s on 4 vCPUs (AMD EPYC).", "r²SCAN single point, 3 runs (16 atoms): from 11 s (100 k-points, light settings) to 23 s (100 k-points, spin-polarised, light settings) on 4 vCPUs (AMD EPYC), summing to 53 s.", "r²SCAN single point (16 atoms, 588 k-points): 12 s on 16 vCPUs (AMD EPYC).", "r²SCAN relaxation, 3 runs (16 atoms, 128 k-points): from 8 s (2 steps) to 67 s (spin-polarised, 12 steps) on 16 vCPUs, summing to 2.2 min.", "r²SCAN single point with band energies (16 atoms, 128 k-points, bands at 85 k-points): 15 s on 16 vCPUs (AMD EPYC).", "Together these used 46 vCPU-minutes."]}}